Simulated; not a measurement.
{"fragment": "TiBr2", "formula": "TiBr2", "face": "TiSi(210)", "about": "Part of a network of reactions for the thermal atomic layer deposition of TiSi on itself. The slab was cut from the crystal at rev-vdW-DF2's lattice (a = 6.520, b = 3.632, c = 4.994 Å), and is 8.2 Å thick, with its lowest 56% of atoms held and Si outermost. In rev-vdW-DF2 it had the lowest surface energy of 38 endings of 9 low-index faces that aren't polar, each in its smallest cell, at chemical potentials midway between those of the film's equilibria with its two neighbouring solids. In rev-vdW-DF2's tests of this slab with Cl, CO and an adatom, a finer k-mesh than the energies' moved an energy of adsorption by up to 0.005 eV (0.3%), a wider cell (where the site was the same) by 0.006 eV (0.4%), and more held layers by 0.03 eV (1.6%), where the percentages are of those energies' mean size.", "method": "Plane-wave PAW DFT. rev-vdW-DF2 made the structures and vibrations, from starts that learned potentials proposed, and r²SCAN+rVV10, optB88-vdW and RPBE are single points on those structures. optB88-vdW is close kin to rev-vdW-DF2, so their agreement shows little, and RPBE has no dispersion, so it binds large fragments too weakly. A star marks what is adsorbed. Each fragment is alone in its cell on a clean face, where a film that grows is crowded and rough. Energies are electronic, with no zero-point energy unless they say so. The slab is Ti32Si32, with its lowest 36 atoms held, in a cell of 0.97 nm² by 25 Å, with a dipole correction. Its k-mesh is 2×2 shifted for structures and 3×3 shifted for energies, which are extrapolated from a Gaussian smearing of 0.2 eV. Each energy had a search for lower electronic states. rev-vdW-DF2's also tested for a magnet, and the other methods have spin only where it found one. Free molecules and solids were relaxed in rev-vdW-DF2 too, in cells and meshes of their own, and each method has one cutoff for them and the slab. Atoms count as bonded within 1.22 times the sum of their covalent radii plus 0.1 Å, and hollows of different stacking aren't told apart. Wavenumbers are with the slab held still, so by the reduced mass the stretch of a bond to one of its atoms is too low, by up to about half where that atom is much the lighter.", "search": "The learned potential PET-MAD relaxed 112 starts, which were made by docking it at random sites. It then tried 64 changes to the lowest. Another learned potential relaxed 144 more starts. DFT relaxed 5 of the proposed structures.", "known_errors": ["Against 9 binding energies of H, O and small molecules on Ru, Rh and Ir, derived from measurements, the mean absolute error was 0.33 eV (29% of the mean size) in rev-vdW-DF2, 0.49 (43%) in r²SCAN+rVV10, 0.33 (29%) in optB88-vdW and 0.29 (25%) in RPBE. In rev-vdW-DF2, all of them were too strong. RPBE's error is mostly that of NH₃ and two alkanes, which it binds too weakly or not at all. In rev-vdW-DF2, 7 differences between them of over 0.2 eV (0.61 on average) were 25% off, and 100% had the right sign. So rev-vdW-DF2 missed our pass mark (0.2 eV and 25%, with differences under 50% off and 85% right in sign). Trends between faces are barely tested. No measured case had a halogen, a precursor or a large ligand, or was on Mo or a compound.", "In all 26 whole reactions that were checked against tabulated enthalpies (of metal halides, carbonyls and RuO₄), all four methods put the way from the gaseous precursor to the film too far uphill, by a mean 1.6 to 1.9 eV a molecule (47% to 57% of the mean size). Their spread doesn't show this error, and how it's shared among the steps is unknown.", "A random 75 early fragments were searched again, about three times as hard and from another seed. In rev-vdW-DF2 that found a state over 0.1 eV lower (3% of a mean formation energy) in 6 of them, by at most 0.8 eV. The larger ones among them had had about 50 to 65 starts on PET-MAD, where later ones have 112."], "formation_energy_eV": {"reaction": "Ti(solid) + 2 HBr(g) → TiBr2* + H2(g)", "rev-vdW-DF2": -4.09, "r²SCAN+rVV10": -4.3, "optB88-vdW": -4.22, "RPBE": -3.3, "range": "1.00 eV, 25% of their mean size (0.21 eV without RPBE)", "signs": "agree"}, "in_rev-vdW-DF2": {"bonded": "Ti to 2 Si and 3 Ti; Br to 1 Ti (×2)", "bonds_to_the_slab_Å": {"Ti1–Si(s)": [2.43, 2.67], "Ti1–Ti(s)": [2.87, 3.15, 3.22], "Br2–Ti(s)": [2.69], "Br3–Ti(s)": [2.74]}, "own_bonds_Å": {"Ti1–Br2": 2.47, "Ti1–Br3": 2.46}, "bader_charge_e": -0.01, "bader_charges_e": {"Ti1": 1.22, "Br2": -0.62, "Br3": -0.6}, "work_function_eV": {"clean": 4.59, "with_it": 4.58}, "d_band_centre_of_the_bonded_atoms_when_clean_eV": 1.03, "largest_move_of_a_slab_atom_Å": 0.3, "wavenumbers_cm-1": "49 54 63 93 99 111 154 294 308", "poses_and_their_eV_above_it_on_the_structures_mesh": [["Ti to 2 Si and 3 Ti; Br to 1 Ti (×2)", 0.0], ["Ti to 1 Si and 3 Ti; Br to 1 Ti (×2)", 0.24], ["Ti to 3 Si and 1 Ti; Br to 1 Ti (×2)", 0.27]], "structure_Å": "Ti1 0.00 0.00 1.44; Br2 -0.97 2.06 2.40; Br3 1.39 -1.76 2.43; Si(s) -0.36 0.14 -0.96; Ti(s) 1.94 1.27 -0.80; Ti(s) 1.36 -1.82 -0.30; Ti(s) -0.88 2.51 -0.26; Si(s) -1.28 -1.88 0.05"}, "run_times": ["a search for a fragment's poses with the learned potential PET-MAD (67 atoms): 393 s on 16 vCPUs (Intel Xeon).", "relaxations with a learned potential, and not DFT (67 atoms): 16 s on one shared H100.", "rev-vdW-DF2 relaxation of a slab, 6 runs (64 to 67 atoms): 52 to 285 s each on 16 vCPUs (AMD EPYC, Intel Xeon).", "rev-vdW-DF2 single point on a slab, with a search for lower electronic states, 3 runs (64 to 67 atoms): 60 to 344 s each on 16 vCPUs (AMD EPYC, Intel Xeon).", "r²SCAN+rVV10 single point on a slab, with a search for lower electronic states, 2 runs (64 to 67 atoms): 90 to 346 s each on 16 vCPUs (AMD EPYC, Intel Xeon).", "optB88-vdW single point on a slab, with a search for lower electronic states, 2 runs (64 to 67 atoms): 36 to 72 s each on 16 vCPUs (AMD EPYC, Intel Xeon).", "RPBE single point on a slab, with a search for lower electronic states, 2 runs (64 to 67 atoms): 21 to 32 s each on 16 vCPUs (AMD EPYC, Intel Xeon).", "rev-vdW-DF2 force constants of an adsorbate by finite differences in the DFT code (67 atoms): 601 s on 16 vCPUs (Intel Xeon)."]}